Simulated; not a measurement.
{"formula": "MgSn(SO4)3", "space_group": "R3c", "property": "lattice thermal conductivity", "of": {"temperature_K": 300}, "method": {"name": "harmonic phonons by finite displacements in r²SCAN", "program": "Our DFT code for the forces and phonopy 4.13 for the interpolation, with our own scripts for the force constants and sums", "known_error": "In our tests of r²SCAN, 11 of 136 crystals with a measured structure had an imaginary mode, and in 7 crystals whose lowest mode was at 20i to 73i cm⁻¹, VASP's lay within 9 cm⁻¹ of it."}, "notes": ["The values leave out spin–orbit coupling.", "The remaining notes are on the crystal's structure and ground state.", "The gap in r²SCAN is typically 20 to 30% too narrow, by our tests."], "caution": "Some of these results are doubtful; see the notes after them.", "values": {"conductivity_W_per_m_K": null}, "structure": {"cell": {"a": 8.653, "c": 21.857}, "sites": [["Mg", "6a", 0, 0, -0.0047], ["Sn", "6a", 0, 0, 0.208], ["S", "18b", -0.004, 0.2895, 0.1026], ["O", "18b", 0.0249, 0.1915, 0.7677], ["O", "18b", 0.0038, 0.1944, 0.0496], ["O", "18b", 0.1523, 0.4502, 0.8268], ["O", "18b", 0.1534, 0.4625, 0.109]], "relaxed_in": "r²SCAN", "starting_structure": "a calculated one from the Materials Project"}, "ground_state": {"method": "r²SCAN", "program": "our DFT code", "energy_above_hull_meV_per_atom": 0, "magnetic_order": "none"}, "notes_on_the_results": {"notes": ["No conductivity was calculated, since the Boltzmann equation needs every phonon to be real.", "There are imaginary modes at 4 of the 4 wavevectors that were calculated. The lowest calculated mode is 76i cm⁻¹ at Γ. It has 99% of its kinetic energy on O, and moves the atoms mostly perpendicular to c. O moves furthest. So the crystal would distort at 0 K, unless zero-point motion prevents it. Heat can make such a structure stable, which harmonic phonons can't show."]}, "run_times": {"this_property": ["Our DFT code, r²SCAN single point (34 atoms, 4×4×4 k-mesh): 41 s on 4 vCPUs (AMD EPYC).", "Our DFT code, r²SCAN single point, 153 runs: from 19 s (34 atoms, 4×4×4 k-mesh) to 1.8 min (68 atoms, 32 k-points) on 16 vCPUs, summing to 1.7 h.", "Our DFT code, r²SCAN DFPT permittivity and Born charges with their ground state (34 atoms, 3×3×3 k-mesh, further k-points of its own for the field's response): 27 s on 16 vCPUs (AMD EPYC).", "phonopy, phonon spectrum and thermal properties from given force constants (34 atoms): 10 s on 4 vCPUs (AMD EPYC).", "phonopy, phonon density of states from given force constants (34 atoms): 5 s on 4 vCPUs (AMD EPYC).", "Together these used 28 vCPU-hours."]}}